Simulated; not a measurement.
{"formula": "YMgAg4", "space_group": "C2/m", "property": "plasma frequency and Fermi velocity", "method": {"name": "r²SCAN", "program": "The DFT code and BoltzTraP2 26.3.1", "known_error": "In our tests on 28 metals, its plasma frequencies missed the measured ones by 13% in the median and were mostly too high, most of all in the magnets Fe and FeSn, at 1.7 and 2.6 times the measured."}, "notes": ["BoltzTraP2 interpolated the bands from 466 irreducible k-points. The sums over the Fermi surface are at 300 K, without spin–orbit coupling. The plasma frequency is Drude's, unscreened. All electrons are taken to have one mean free path λ, which isn't calculated. Correlations that make electrons heavier are left out."], "structure": {"cell": {"a": 9.639, "b": 3.723, "c": 6.978, "beta": 109.56}, "sites": [["Y", "2a", 0, 0, 0], ["Mg", "2c", 0, 0, 0.5], ["Ag", "4i", 0.3318, 0, 0.1877], ["Ag", "4i", 0.3342, 0, 0.6505]], "relaxed_in": "r²SCAN", "starting_structure": "a calculated one from the Alexandria database"}, "values": {"plasma_frequency_eV": 5.23, "rms_fermi_velocity_1e5_m_per_s": 7.08, "resistivity_times_mean_free_path_1e-16_ohm_m2": 13.3, "lowest_plasma_frequency_eV": 5.1, "highest_plasma_frequency_eV": 5.42, "resistivity_times_mean_free_path_along_best_axis_1e-16_ohm_m2": 12.6, "resistivity_times_mean_free_path_along_worst_axis_1e-16_ohm_m2": 13.9}, "ground_state": {"method": "r²SCAN", "program": "dft", "energy_above_hull_meV_per_atom": 53, "magnetic_order": "none"}, "notes_on_the_results": {"notes": ["The plasma frequency is 5.42 eV at 7° from the normal to the ab plane, 5.16 at 7° from a and 5.10 along b, with a root mean square of 5.23. On their own k-mesh, these sums have 0.41 states per eV and atom at the Fermi level.", "The resistivity times λ is 12.6 × 10⁻¹⁶ Ω m² at 14° from c, 13.3 at 14° from the normal to the bc plane and 13.9 along b, with a harmonic mean of 13.3.", "The remaining notes are on the crystal's structure and ground state.", "Another structure of this formula, one built by analogy with a form of YMgCu₄, in space group F-43m, lies 10 meV per atom below the crystal."]}, "run_times": {"this_property": ["r²SCAN single point with band energies, 3 runs (6 atoms, 450 k-points): from 8 s (bands at 209 k-points) to 10 s (bands at 320 k-points) on 16 vCPUs (AMD EPYC), summing to 27 s.", "BoltzTraP2, band interpolation and Boltzmann transport, 2 runs (6 atoms, 4 bands): 11 s (209 irreducible k-points) and 11 s (466 irreducible k-points) on 4 vCPUs (AMD EPYC).", "Together these used 8.7 vCPU-minutes."]}}